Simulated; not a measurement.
{"formula": "Mg2VIr3", "space_group": "Cmmm", "property": "electric field gradients and quadrupole couplings", "method": {"name": "r²SCAN", "program": "dft", "known_error": "These runs use's own PAW data, which differ from the ground state's."}, "notes": ["The gradients are for atoms at rest. Vzz is the tensor's principal value of largest size. A coupling is the size of eQVzz/h, for the isotope's tabulated quadrupole moment Q (Stone, IAEA, INDC(NDS)-0833, 2021). A site's number counts its element's sites in the structure's order.", "Spin–orbit coupling is left out, which can move the gradients at and beside Ir. In our tests it moved some heavy elements' by next to nothing, and Bi's in Bi₂Se₃ by over half."], "caution": "Some of these results are doubtful; see the notes after them.", "structure": {"cell": {"a": 4.311, "b": 12.937, "c": 6.158}, "sites": [["Mg", "2a", 0, 0, 0], ["Mg", "2d", 0, 0, 0.5], ["Mg", "4i", 0, 0.3333, 0], ["V", "4j", 0, 0.3388, 0.5], ["Ir", "4l", 0, 0.5, 0.2595], ["Ir", "8n", 0, 0.1709, 0.2671]], "relaxed_in": "r²SCAN", "starting_structure": "a guess, made by putting other elements into another crystal's structure, and relaxing or resizing it with learned potentials"}, "values": {"sites": {"Mg1": {"Vzz_1e21_V_per_m2": 0.47, "asymmetry": 0.95, "isotope": "25Mg", "quadrupole_coupling_size_MHz": 2.28, "highest_NQR_line_MHz": 0.608}, "Mg2": {"Vzz_1e21_V_per_m2": -0.15, "asymmetry": 0.52, "isotope": "25Mg", "quadrupole_coupling_size_MHz": 0.736, "highest_NQR_line_MHz": 0.211}, "Mg3": {"Vzz_1e21_V_per_m2": -0.25, "asymmetry": 0.33, "isotope": "25Mg", "quadrupole_coupling_size_MHz": 1.22, "highest_NQR_line_MHz": 0.357}, "V": {"Vzz_1e21_V_per_m2": null}, "Ir1": {"Vzz_1e21_V_per_m2": 6.51, "asymmetry": 0.43, "Vzz_axis": "along b", "isotope": "191Ir", "quadrupole_coupling_size_MHz": 129, "highest_NQR_line_MHz": 66.2}, "Ir2": {"Vzz_1e21_V_per_m2": -2.43, "asymmetry": 0.36, "Vzz_axis": "towards a neighbouring Mg", "isotope": "191Ir", "quadrupole_coupling_size_MHz": 48.0, "highest_NQR_line_MHz": 24.5}}}, "ground_state": {"method": "r²SCAN", "program": "dft", "energy_above_hull_meV_per_atom": 0, "magnetic_order": "none"}, "notes_on_the_results": {"notes": ["In 10²¹ V/m², Vzz comes out as +0.17 (asymmetry 0.47) at V. That isn't given as a value, since it changes much with the k-points.", "By Löwdin's projections in the DFT code, Ir1's d orbitals hold 8.34 electrons, and dxy + dx²−y² − (dxz + dyz)/2 − dz² is +0.20, with z along the axis of Vzz; Ir2's d orbitals hold 8.25 electrons, and dxy + dx²−y² − (dxz + dyz)/2 − dz² is −0.12, with z along the axis of Vzz. These counts move charge from anions to cations, so they compare only between sites with like neighbours, and to about 0.03 electron. A positive imbalance makes Vzz more positive, but uneven p orbitals, which aren't counted, often outweigh it.", "The gradient at Ir1 and Ir2 is less sure than the known error says.", "At Mg1, Mg2 and Mg3, a coarser mesh of k-points may change the gradient by up to a quarter, or by 0.04 × 10²¹ V/m² where it is small.", "Where the asymmetry is near 1, Vzz's sign and axis say little."]}, "run_times": {"this_property": ["r²SCAN single point with electric field gradients (12 atoms, 1,050 k-points): 62 s on 4 vCPUs (Intel Xeon).", "r²SCAN single point with electric field gradients on a coarser k-mesh as a check (12 atoms, 540 k-points): 40 s on 4 vCPUs (Intel Xeon).", "r²SCAN single point (12 atoms, 540 k-points): 17 s on 16 vCPUs (AMD EPYC).", "Together these used 11 vCPU-minutes."]}}